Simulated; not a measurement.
{"title": "Diffusion of B through Mo₂C, as an interstitial", "series": ["B in conducting carbides, between the sites", "Light impurities in Mo₂C, between the sites"], "method": "Plane-wave PAW DFT in VASP 6.6.1, in a neutral periodic cell of the ideal crystal, of fixed size, with no spin–orbit coupling. The supercells have no spin, though PBEsol tested the guest's main structures for a moment. The learned potentials PET-OMat-S 1.0 and PET-MAD-S 1.6 proposed structures and shaped the optimiser's steps, and give none of the values. r²SCAN relaxed them with quicker settings: a coarse 2×2×2 k-mesh, a smearing of 0.2 eV, a cutoff of 400 eV, and softer PAW datasets, some with fewer semicore shells. Those also gave the guest's force constants, by central differences with the host held still. Its final energies are single points at 500 eV, with the recommended or harder datasets, on a 5×5×4 mesh in the coarse mesh's density (Harris's energy), extrapolated from a smearing of 0.1 eV to none. For those each structure was given any symmetry that it had within 0.1 Å, and stretched to those datasets' lattice, which was relaxed at 800 eV. r²SCAN+rVV10, PBEsol and RPBE gave single points at those structures on the coarse mesh, stretched to each one's own lattice (for r²SCAN+rVV10 only to first order, by the pressure), and take r²SCAN's correction for the mesh and its force constants. Each relaxed its own gases and elements.", "search": "Between them the potentials found 31 forms and tried 179 paths. r²SCAN's runs on those that could matter numbered 57 for single points, 2 for relaxations and 6 for searches for saddles. Each new saddle that converged was followed down to its ends. Twenty random cases were searched again, harder and from another seed but with the same potentials. They gave no path that was over 0.02 eV (1%) lower. The guest may push out a host atom that stays near, but the crystal has no other defect. In a real film, grain boundaries are often much faster than the lattice.", "definitions": "A migration barrier is the highest saddle of the lowest path found on which the guest can travel without end in those directions, over its lowest form. Directions are on the conventional cell's three axes. The diffusivity is a lone interstitial's, from harmonic transition-state theory for each hop found, summed over the crystal's network of them. It counts only the guest's own vibrations, and leaves out the host's, tunnelling, recrossing, expansion, melting and changes of phase. The theory fails where a barrier is under a few kT, and an error of 0.1 eV is 0.75 decades at 400 °C. The activation energy and D₀ are those of the tangent to ln D against 1/kT. The permeability is the interstitials' steady flux times a film's thickness, with 1 bar of each named gas on one side and no guest on the other. It assumes a dilute solution, surfaces in equilibrium with the gases, and that no compound of the guest forms, so under a reactive gas it's only a coefficient, to be scaled down to the guest's real activity. A relaxation volume is the defect's swelling of the crystal at a fixed shape: the rise in the cell's pressure times its volume, over the bulk modulus for an even scaling of the perfect crystal. A free crystal's can differ much where the crystal is anisotropic or its atoms shift under pressure, and a small one even in sign. The strain energy is roughly what the even swelling would release, and hasn't been taken off.", "known_errors": "The main method was set against measurements of B, C, N or O in compounds: 1 of its activation energies was off by 8% (0.17 eV too high). That had too few cases for a verdict. Any other quantity here is unchecked. In tests, a still finer mesh moved barriers by up to 0.04 eV (3%) in eight cases, harder datasets at 600 eV by up to 0.01 eV (1%) in six, and a self-consistent density by as much in five. The fine mesh's own correction can be 0.2 eV (about 10%), so the path that the coarse one chose may not be quite the lowest. The cell's size wasn't tested. Relaxation volumes come from the coarse mesh, and were up to 12% off for five interstitials, and probably about 20% for copper's vacancy, though one doubtful test gave 50%. A hop that seemed to lie well under the highest had only one single point, which can miss its top.", "host": {"name": "Mo₂C", "structure": "anti-α-PbO₂ type", "space_group": "Pbcn (60)", "r²SCAN lattice constants, Å": [4.728, 6.056, 5.215], "r²SCAN bulk modulus, under a uniform stretch with no relaxation, GPa": 315, "supercell": "144 sites, about 12 Å or more from their images", "formation energy, eV per atom": {"r²SCAN": -0.17, "r²SCAN+rVV10": -0.17, "PBEsol": -0.2, "RPBE": -0.18}, "r²SCAN mean Bader charges, e": {"Mo": 0.77, "C": -1.54}}, "traps": "In r²SCAN, the C vacancy binds this guest by 1.75 eV. In r²SCAN, the Mo vacancy binds this guest by 0.85 eV. With vacancies in equilibrium, r²SCAN has at most about 10^-5 of the guests as interstitials at 400 °C. So a measured diffusivity would be that much lower, unless the guest moves faster with vacancies, which wasn't calculated. Such traps lower the effective diffusivity, but not the steady permeation by interstitials.", "values": {"migration barrier along [0 0 1], eV": {"static": {"r²SCAN": 2.2, "r²SCAN+rVV10": 2.22, "PBEsol": 2.26, "RPBE": 2.14}, "with zero-point energies": {"r²SCAN": 2.16, "r²SCAN+rVV10": 2.19, "PBEsol": 2.23, "RPBE": 2.1}}, "migration barrier within the (0 1 0) plane, eV": {"static": {"r²SCAN": 2.54, "r²SCAN+rVV10": 2.59, "PBEsol": 2.63, "RPBE": 2.43}, "with zero-point energies": {"r²SCAN": 2.53, "r²SCAN+rVV10": 2.58, "PBEsol": 2.62, "RPBE": 2.42}}, "migration barrier in all three dimensions, eV": {"static": {"r²SCAN": 2.81, "r²SCAN+rVV10": 2.84, "PBEsol": 2.88, "RPBE": 2.72}, "with zero-point energies": {"r²SCAN": 2.79, "r²SCAN+rVV10": 2.83, "PBEsol": 2.86, "RPBE": 2.7}}, "agreement": "r²SCAN, r²SCAN+rVV10, PBEsol and RPBE put the lowest static barrier from 2.14 to 2.26 eV, a spread of 5% of r²SCAN's value.", "diffusivity in the fastest direction": {"direction, in r²SCAN at 400 °C": "along [0 0 1]", "log₁₀ D, with D in m²/s": {"100 °C": {"r²SCAN": -35.5, "r²SCAN+rVV10": -35.8, "PBEsol": -36.3, "RPBE": -34.7}, "400 °C": {"r²SCAN": -22.3, "r²SCAN+rVV10": -22.5, "PBEsol": -22.8, "RPBE": -21.8}, "800 °C": {"r²SCAN": -16.2, "r²SCAN+rVV10": -16.3, "PBEsol": -16.5, "RPBE": -15.9}}, "activation energy at 400 °C, eV": {"r²SCAN": 2.19, "r²SCAN+rVV10": 2.22, "PBEsol": 2.26, "RPBE": 2.13}, "log₁₀ D₀ at 400 °C, with D₀ in m²/s": {"r²SCAN": -5.9, "r²SCAN+rVV10": -5.9, "PBEsol": -5.9, "RPBE": -5.9}}, "diffusivity in the slowest direction": {"direction, in r²SCAN at 400 °C": "along [0 1 0]", "log₁₀ D, with D in m²/s": {"100 °C": {"r²SCAN": -43.6, "r²SCAN+rVV10": -44.1, "PBEsol": -44.6, "RPBE": -42.4}, "400 °C": {"r²SCAN": -26.8, "r²SCAN+rVV10": -27.1, "PBEsol": -27.2, "RPBE": -26.1}, "800 °C": {"r²SCAN": -19.0, "r²SCAN+rVV10": -19.2, "PBEsol": -19.2, "RPBE": -18.6}}, "activation energy at 400 °C, eV": {"r²SCAN": 2.79, "r²SCAN+rVV10": 2.83, "PBEsol": 2.87, "RPBE": 2.7}, "log₁₀ D₀ at 400 °C, with D₀ in m²/s": {"r²SCAN": -5.9, "r²SCAN+rVV10": -5.8, "PBEsol": -5.7, "RPBE": -5.8}}, "log₁₀ of the permeability in the fastest direction, in atoms m⁻¹ s⁻¹": {"under B₂H₆ and H₂": {"100 °C": {"r²SCAN": -10.5, "r²SCAN+rVV10": -9.6, "PBEsol": -10.1, "RPBE": -9.8}, "400 °C": {"r²SCAN": 6.5, "r²SCAN+rVV10": 7.0, "PBEsol": 6.7, "RPBE": 6.9}, "800 °C": {"r²SCAN": 14.5, "r²SCAN+rVV10": 14.8, "PBEsol": 14.6, "RPBE": 14.7}}}}, "the lowest form, in r²SCAN": {"form": "The guest lies 2.07 Å from the nearest site, which is one of Mo.", "guest's nearest atoms' distances, Å": {"Mo": [2.15, 2.15, 2.15, 2.15, 2.16, 2.16], "C": [2.48, 2.48]}, "guest's Bader charge, e": -0.84, "guest's Bader volume, Å³": 8.2, "quanta of the guest's vibrations, meV": [78, 81, 82], "relaxation volume, Å³": 6.5, "strain energy of the fixed cell, eV": 0.02, "atoms around the guest (x y z from it, Å)": "Mo 1.23 0.03 -1.77; Mo -1.23 0.03 1.77; Mo 1.23 -1.55 0.86; Mo -1.23 -1.55 -0.86; Mo 1.22 1.54 0.90; Mo -1.22 1.54 -0.90; C 2.48 -0.02 -0.01; C -2.48 -0.02 0.01; C 0.00 3.02 0.00; C 0.01 1.54 2.62; C -0.01 1.54 -2.62; C 0.00 -3.06 0.00"}, "the highest saddle for travel along [0 0 1], in r²SCAN": {"on a hop in which": "the guest moves 3.02 Å", "form": "The guest lies 1.43 Å from the nearest site, which is one of Mo.", "guest's nearest atoms' distances, Å": {"Mo": [1.93, 1.93, 2.42, 2.42, 2.5, 2.5]}, "guest's Bader charge, e": -0.47, "guest's Bader volume, Å³": 8.6, "quanta of the guest's vibrations across the path, meV": [49, 125], "relaxation volume, Å³": 8.7, "strain energy of the fixed cell, eV": 0.04, "atoms around the guest (x y z from it, Å)": "Mo -1.52 -1.04 -0.60; Mo 1.52 1.04 0.60; Mo -1.11 2.11 -0.43; Mo 1.11 -2.11 0.43; Mo -1.13 0.69 2.12; Mo 1.13 -0.69 -2.12; C 0.00 2.34 1.36; C 0.00 -2.34 -1.36; C -2.44 -0.77 1.30; C 2.44 0.77 -1.30; C -2.45 0.71 -1.35; C 2.45 -0.71 1.35; Mo -1.20 0.74 -3.04; Mo 1.20 -0.74 3.04; Mo -1.22 -2.29 2.20; Mo 1.22 2.29 -2.20"}, "the highest saddle for travel within the (0 1 0) plane, in r²SCAN": {"on a hop in which": "an atom of C moves 1.71 Å", "form": "The guest is on a site of C, 0.22 Å from its centre. An atom of C (1.7 Å from the guest) lies off the sites, or shares one.", "guest's nearest atoms' distances, Å": {"C": [1.65]}, "guest's Bader charge, e": -0.42, "guest's Bader volume, Å³": 7.6, "quanta of the guest's vibrations, meV": [73, 78, 88], "relaxation volume, Å³": 9.6, "strain energy of the fixed cell, eV": 0.05, "atoms around the guest (x y z from it, Å)": "C -1.29 -0.84 -0.59; Mo -0.95 1.73 0.94; Mo 1.37 0.08 1.72; Mo 1.44 -1.39 -0.93; Mo -0.84 0.35 -2.01; Mo -1.09 -1.57 1.17; Mo 1.35 1.62 -0.87; C 0.27 -1.39 -2.67; C 0.25 -1.39 2.72; Mo -0.98 -2.86 -1.65"}, "the highest saddle for travel in all three dimensions, in r²SCAN": {"on a hop in which": "the guest moves 1.84 Å", "form": "The guest lies 1.53 Å from the nearest site, which is one of Mo.", "guest's nearest atoms' distances, Å": {"C": [1.58], "Mo": [1.96, 1.96]}, "guest's Bader charge, e": 0.07, "guest's Bader volume, Å³": 6.6, "quanta of the guest's vibrations across the path, meV": [88, 121], "relaxation volume, Å³": 9.0, "strain energy of the fixed cell, eV": 0.04, "atoms around the guest (x y z from it, Å)": "C 1.20 -0.89 0.50; Mo 0.22 0.86 1.75; Mo -0.07 -1.15 -1.59; Mo -2.21 0.60 -0.35; Mo 0.07 2.06 -1.19; Mo 2.36 0.61 -0.41; C -1.14 2.17 0.57; C -1.16 0.64 -2.18; Mo 0.04 -2.37 1.37; Mo -2.28 -0.92 2.26; Mo -2.30 -2.43 -0.39; Mo 2.44 -0.92 2.23; Mo 2.46 -2.40 -0.38; C -1.18 0.63 3.21"}, "path": {"about": "These hops can be repeated without end, with any steps between forms that differ by under 0.35 Å, which are taken to have no barrier and aren't listed. Energies here are r²SCAN's with the quicker settings, which can be 0.1 eV or more off, over form A, which is the lowest. A form with no energy wasn't fully relaxed in DFT, and its shape may be a learned potential's.", "forms": {"A": {"energy, eV": 0.0, "form": "The guest lies 2.07 Å from the nearest site, which is one of Mo.", "guest's nearest atoms' distances, Å": {"Mo": [2.15, 2.15, 2.15, 2.15, 2.16, 2.16], "C": [2.48, 2.48]}}}, "hops": [{"from": "A", "to": "A", "in which": "the guest moves 3.02 Å", "top, eV": 2.24}]}, "notes_on_the_results": {"doubts": ["At a limiting saddle it's mostly the host's atoms that move, so its prefactor assumes a quantum of 20 meV for them."]}, "run_times": ["a perfect crystal, relaxed in r²SCAN in VASP, 5 runs (1 to 12 atoms): 68 to 1,461 s each on 32 vCPUs (AMD EPYC, Intel Xeon).", "a perfect crystal, relaxed in PBEsol in VASP, 4 runs (1 to 12 atoms): 40 to 819 s each on 32 vCPUs (AMD EPYC, Intel Xeon).", "a perfect crystal, relaxed in RPBE in VASP, 4 runs (1 to 12 atoms): 35 to 902 s each on 32 vCPUs (AMD EPYC, Intel Xeon).", "a perfect crystal, relaxed in r²SCAN+rVV10 in VASP, 4 runs (1 to 12 atoms): 50 to 835 s each on 32 vCPUs (AMD EPYC, Intel Xeon).", "a reference gas, relaxed in r²SCAN in VASP, with its vibrations, 2 runs (2 to 8 atoms): 197 to 926 s each on 16 vCPUs (AMD EPYC).", "a reference gas, relaxed in PBEsol in VASP, with its vibrations, 2 runs (2 to 8 atoms): 195 to 347 s each on 16 vCPUs (AMD EPYC).", "a reference gas, relaxed in RPBE in VASP, with its vibrations, 2 runs (2 to 8 atoms): 90 to 338 s each on 16 vCPUs (AMD EPYC).", "a reference gas, relaxed in r²SCAN+rVV10 in VASP, with its vibrations, 2 runs (2 to 8 atoms): 550 to 2,376 s each on 16 vCPUs (AMD EPYC).", "single points in r²SCAN and r²SCAN+rVV10 in VASP, with Bader charges by critic2, and r²SCAN's levels on the fine mesh, 8 runs (144 to 145 atoms): 6,615 to 36,934 s each on 32 vCPUs (AMD EPYC, Intel Xeon).", "a PBEsol single point in VASP, on the coarse mesh, 8 runs (144 to 145 atoms): 1,080 to 2,480 s each on 16 vCPUs (AMD EPYC, Intel Xeon).", "a RPBE single point in VASP, on the coarse mesh, 8 runs (144 to 145 atoms): 1,718 to 2,437 s each on 16 vCPUs (AMD EPYC, Intel Xeon).", "a search for forms and paths with the learned potential PET-OMat-S 1.0, which only proposes structures (145 atoms): 1,185 s on 8 vCPUs (AMD EPYC).", "a search for forms and paths with the learned potential PET-MAD-S 1.6, which only proposes structures (145 atoms): 1,201 s on 8 vCPUs (Intel Xeon).", "the choice of the next runs, with any further paths from the learned potential PET-OMat-S 1.0, 6 runs: 2 to 4 s each on 4 vCPUs (AMD EPYC, Intel Xeon).", "a r²SCAN single point in VASP, to screen a proposed structure, 57 runs (145 atoms): 1,102 to 3,216 s each on 16 vCPUs (AMD EPYC, Intel Xeon).", "a r²SCAN relaxation in VASP, with the guest's force constants, 2 runs (145 atoms): 3,376 to 4,499 s each on 32 vCPUs (AMD EPYC).", "a r²SCAN search for a saddle in VASP, with the guest's force constants and a descent to its ends, 6 runs (145 atoms): 6,031 to 15,298 s each on 32 vCPUs (AMD EPYC, Intel Xeon).", "PBEsol single points in VASP, with and without spin, 2 runs (145 atoms): 3,783 to 4,901 s each on 16 vCPUs (Intel Xeon)."]}